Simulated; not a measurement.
{"formula": "WTeO6", "space_group": "P2_1/c", "property": "Bader charges", "method": {"name": "r²SCAN, with Bader's analysis of the density", "program": "our DFT code", "known_error": "In our tests on over 100 crystals, our DFT code's and VASP's mean charges of an element differed by 0.01 e in the median, and by about 0.3 e at most, in perchlorates, where our DFT code's match a calculation with all the electrons."}, "notes": ["A Bader charge is not an oxidation state: in a salt it's usually smaller, and in an alloy it also counts how the atoms share the space.", "Our own script averages the atoms' charges, and gives any maximum of the density on a bond between two like atoms of a non-metal or metalloid to those atoms.", "The values leave out spin–orbit coupling.", "The remaining notes are on the crystal's structure and ground state.", "The gap in r²SCAN is typically 20 to 30% too narrow, by our tests."], "values": {"mean_charges_e": {"W": 3.25, "Te": 3.64, "O": -1.15}, "mean_basin_volumes_Å3": {"W": 8.5, "Te": 8.0, "O": 13.7}}, "structure": {"cell": {"a": 5.104, "b": 5.261, "c": 8.939, "beta": 124.81}, "sites": [["W", "2a", 0, 0, 0], ["Te", "2d", 0.5, 0, 0.5], ["O", "4e", 0.1543, 0.0154, 0.2499], ["O", "4e", 0.2486, 0.7044, 0.0481], ["O", "4e", 0.347, 0.203, 0.0471]], "relaxed_in": "r²SCAN", "starting_structure": "a calculated one from the Materials Project"}, "ground_state": {"method": "r²SCAN", "program": "our DFT code", "energy_above_hull_meV_per_atom": 25, "magnetic_order": "none"}, "run_times": {"this_property": ["Our DFT code, r²SCAN single point with Bader charges (16 atoms, 200 k-points): 10 s on 16 vCPUs (AMD EPYC)."]}}